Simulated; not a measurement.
{"formula": "CoCr4Te8", "space_group": "P-3m1", "property": "relaxed structure and formation energy", "method": {"name": "r²SCAN", "program": "dft", "known_error": "On magnetic metals in our tests, it missed measured formation enthalpies by 0.08 eV per atom and volumes by 2% on average. Its competing phases and elements may have used any of our builds. Put on one zero, their energies agreed within 0.13 meV per atom in nine of ten, but about one magnetic run in fifty ended in another state."}, "notes": ["A learned potential took the relaxation's first steps, and DFT finished it. No distortion of lower symmetry was looked for, except any that an order of spins or orbitals brings, so the crystal may be unstable against one.", "The values with spin–orbit coupling rest on a further run, with no atom moved and the spins started along c. All the others leave it out.", "The hull is built from a list of measured and predicted phases of these elements, in the same method. Most of those were relaxed by a learned potential and then loosely by DFT, which in a few left the potential's cell as it was.", "In our tests the cohesive energies of 22 transition metals missed by 0.4 eV per atom on average, and a compound carries its elements' errors in proportion.", "The states at the Fermi level are averaged over about 0.1 eV.", "A label such as Cr1 counts that element's sites, in the structure's order.", "Our list of phases has no other structure of this formula, so none was compared.", "r²SCAN can give a metal moments that are too large, or that the real one lacks, and can choose the wrong order."], "values": {"formation_energy_eV_per_atom": -0.353, "energy_above_hull_meV_per_atom": 38, "cohesive_energy_eV_per_atom": 3.19, "band_gap_eV": 0.0, "states_at_fermi_level_per_eV_per_atom": 0.33, "unenhanced_sommerfeld_coefficient_mJ_per_K2_per_mol_of_atoms": 0.77, "density_g_per_cm3": 6.54, "volume_Å3_per_atom": 25.17, "magnetic_order": "ferromagnetic", "kind_of_order_is_decided_in_this_method": true, "net_moment_μB_per_formula_unit": 11.65, "formation_energy_with_spin_orbit_eV_per_atom": -0.352, "band_gap_with_spin_orbit_eV": 0.0, "states_at_fermi_level_with_spin_orbit_per_eV_per_atom": 0.31, "dimensions_of_bonding": 3, "is_polar": false, "nearest_neighbours_Å": {"Co–Te": 2.64, "Cr–Te": 2.72}, "neighbours": {"Co": "6 Te at 2.64 Å and 2 Cr at 3.00 Å [CoTe₆ octahedron, angles 86 to 94°]", "Cr1": "6 Te at 2.73 Å and 2 Co at 3.00 Å [CrTe₆ octahedron]", "Cr2": "6 Te (4 at 2.72 and 2 at 2.73 Å) [CrTe₆ octahedron, angles 83 to 97°]", "Te1": "3 Cr at 2.73 Å", "Te2": "1 Co at 2.64 Å and 3 Cr (2 at 2.72 and 1 at 2.73 Å)"}, "shortest_distances_of_other_pairs_Å": {"Cr–Cr": 3.97}, "lowest_mixture_of_other_formulas": [{"formula": "Cr2Te3", "space_group": "P-31c", "share_of_atoms": 0.769, "formation_energy_eV_per_atom": -0.459, "structure_is_from": "the Materials Project"}, {"formula": "CoTe2", "space_group": "Pnnm", "share_of_atoms": 0.231, "formation_energy_eV_per_atom": -0.167, "structure_is_from": "the Materials Project"}], "energy_above_that_mixture_meV_per_atom": 38}, "structure": {"cell": {"a": 7.936, "c": 5.998}, "sites": [["Co", "1a", 0, 0, 0], ["Cr", "1b", 0, 0, 0.5], ["Cr", "3e", 0.5, 0, 0], ["Te", "2d", "1/3", "2/3", 0.2487], ["Te", "6i", 0.162, 0.838, 0.7643]], "relaxed_in": "r²SCAN", "before_relaxation": {"source": "a calculated one, made by putting other elements into a structure from the Materials Project or the Crystallography Open Database and relaxing it with the learned potential PET-OMat", "space_group": "P-3m1", "cell": {"a": 7.948, "c": 5.915}, "sites": [["Co", "1a", 0, 0, 0], ["Cr", "1b", 0, 0, 0.5], ["Cr", "3e", 0.5, 0, 0], ["Te", "2d", "1/3", "2/3", 0.2499], ["Te", "6i", 0.1619, 0.8381, 0.7626]]}}, "notes_on_the_results": {"notes": ["Through its 6 Te, Co shares faces with 2 Cr, and edges with 6 Cr. Through its 6 Te, Cr1 shares faces with 2 Co, and corners with 12 Cr (Cr–Te–Cr 132°). Through its 6 Te, Cr2 shares edges with 2 Co and 4 Cr, and corners with 4 Cr (Cr–Te–Cr 132°).", "The formation energy is relative to ferromagnetic fcc Co (lower in r²SCAN than its usual form), antiferromagnetic bcc Cr and trigonal Te."]}, "run_times": {"relaxation_and_ground_state": ["r²SCAN single point, 2 runs (13 atoms, spin-polarised): 15 s (36 k-points) and 22 s (144 k-points, light settings) on 4 vCPUs (AMD EPYC).", "r²SCAN single point, 19 runs (spin-polarised): from 9 s (13 atoms, 150 k-points, light settings) to 67 s (26 atoms, 240 k-points) on 16 vCPUs, summing to 7.2 min.", "r²SCAN relaxation, 3 runs (spin-polarised): from 23 s (13 atoms, 175 k-points, 6 steps) to 37 s (26 atoms, 72 k-points, 6 steps) on 16 vCPUs (AMD EPYC), summing to 88 s.", "r²SCAN single point with band energies (13 atoms, 432 k-points, bands at 116 k-points, spin-polarised): 43 s on 16 vCPUs (AMD EPYC).", "r²SCAN single point with density of states (13 atoms, 80 k-points, 640-point k-mesh for the density of states, spin-polarised): 21 s on 16 vCPUs (AMD EPYC).", "r²SCAN+SOC single point with density of states (13 atoms, 80 k-points, 640-point k-mesh for the density of states): 57 s on 16 vCPUs (AMD EPYC).", "Together these used 2.9 vCPU-hours."]}}